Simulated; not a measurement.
{"formula": "La4Ni3Cu", "space_group": "Pmm2", "property": "Bader charges", "method": {"name": "r²SCAN, with Bader's analysis of the density", "program": "our DFT code", "known_error": "In our tests on over 100 crystals, our DFT code's and VASP's mean charges of an element differed by 0.01 e in the median, and by about 0.3 e at most, in perchlorates, where our DFT code's match a calculation with all the electrons."}, "notes": ["A Bader charge is not an oxidation state: in a salt it's usually smaller, and in an alloy it also counts how the atoms share the space.", "Our own script averages the atoms' charges, and gives any maximum of the density on a bond between two like atoms of a non-metal or metalloid to those atoms.", "Electrons between the atoms, as in an electride, count as an atom's unless the density has a maximum there."], "values": {"mean_charges_e": {"La": 1.14, "Ni": -1.17, "Cu": -1.05}, "mean_basin_volumes_Å3": {"La": 24.7, "Ni": 21.9, "Cu": 22.2}}, "structure": {"cell": {"a": 3.864, "b": 4.46, "c": 10.829}, "sites": [["La", "1a", 0, 0, 0], ["La", "1b", 0, 0.5, 0.2784], ["La", "1c", 0.5, 0, 0.5013], ["La", "1d", 0.5, 0.5, 0.761], ["Ni", "1a", 0, 0, 0.7036], ["Ni", "1b", 0, 0.5, 0.56], ["Ni", "1c", 0.5, 0, 0.2012], ["Cu", "1d", 0.5, 0.5, 0.0697]], "relaxed_in": "r²SCAN", "starting_structure": "a calculated one from the Alexandria database"}, "ground_state": {"method": "r²SCAN", "program": "our DFT code", "energy_above_hull_meV_per_atom": 9, "magnetic_order": "none"}, "run_times": {"this_property": ["Our DFT code, r²SCAN single point with Bader charges (8 atoms, 480 k-points): 81 s on 4 vCPUs (AMD EPYC)."]}}